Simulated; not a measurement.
{"formula": "NaAg3F4", "space_group": "Pmmn", "property": "effective masses", "method": {"name": "r²SCAN without spin–orbit coupling or phonons, as the bare bands' conductivity masses, averaged over each edge's carriers at 300 K", "program": "The DFT code and BoltzTraP2 26.3.1"}, "notes": ["A carrier's mass is the harmonic mean over directions.", "The distance to the next band is the least at one k-point, among the states within 0.1 eV of the edge.", "Spin–orbit coupling splits a degenerate valence top, and can make the holes' density-of-states mass lighter.", "Coordinates of k are in the reciprocal axes of the conventional cell.", "The remaining notes are on the crystal's structure and ground state.", "r²SCAN puts Cu's and Ag's filled d levels too high, so such a compound's gap is typically 1 to 2 eV too narrow, and can close."], "caution": "Some of these results are doubtful; see the notes after them.", "values": {"electron_mass_mₑ": 0.57, "electron_masses_by_direction_mₑ": {"along c": 0.53, "along a": 0.54, "along b": 0.65}, "electron_density_of_states_mass_mₑ": 0.57, "effective_density_of_conduction_states_at_300_K_per_cm3": 1.1e+19, "conduction_bottom_at": "Γ", "distance_to_the_next_conduction_band_eV": 2.44, "hole_mass_mₑ": 2.4, "hole_masses_by_direction_mₑ": {"along a": 0.89, "along b": 10, "along c": 30}, "hole_density_of_states_mass_mₑ": 8.2, "effective_density_of_valence_states_at_300_K_per_cm3": 5.9e+20, "valence_top_at": "zone-boundary point k = (0.5, 0.5, 0)", "distance_to_the_next_valence_band_eV": 0.0}, "structure": {"origin_choice": 2, "cell": {"a": 4.777, "b": 7.016, "c": 7.66}, "sites": [["Na", "2a", 0.25, 0.25, 0.1921], ["Ag", "2b", 0.25, 0.75, 0.1174], ["Ag", "4e", 0.25, 0.0461, 0.651], ["F", "2a", 0.25, 0.25, 0.907], ["F", "2b", 0.25, 0.75, 0.813], ["F", "4e", 0.25, 0.5131, 0.3482]], "relaxed_in": "r²SCAN", "starting_structure": "a calculated one from the Alexandria database"}, "ground_state": {"method": "r²SCAN", "program": "dft", "energy_above_hull_meV_per_atom": 79, "magnetic_order": "none"}, "notes_on_the_results": {"notes": ["Two bands meet at the valence top, to within 5 meV.", "The gap of these bands, 0.58 eV, is well under HSE06's with spin–orbit coupling, 1.92, so their edges may be other states than the real ones, or have other shapes."], "on_the_method": {"known_error": "These bands' gap is far from HSE06's, which our tests don't cover, and a light band's mass can then be off by a factor of two or more."}}, "run_times": {"this_property": ["r²SCAN single point with band energies, 5 runs (16 atoms, 90 k-points): from 6 s (bands at 48 k-points) to 38 s (bands at 320 k-points) on 16 vCPUs (Intel Xeon), summing to 1.7 min.", "BoltzTraP2, band interpolation and Boltzmann transport (16 atoms, 7 bands, 456 irreducible k-points): 5 s on 4 vCPUs (AMD EPYC).", "Together these used 28 vCPU-minutes."]}}